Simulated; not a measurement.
{"subject": "A step of wet etching: the Si–Si bond of Si(SiH₃)(PH₂)(OH)–SiH₃, attacked in water by OH⁻, with 3 further water molecules", "context": "The cluster is a free molecule that stands for one site of silicon with phosphorus, with no lattice to hold it. The etchant is met in TMAH, KOH and ammonia baths. Clusters and etchants are crossed systematically, so this needn't be a workable etch, and one step's rate isn't a film's etch rate.", "cluster_smiles": "O[Si:1]([SiH3])(P)[SiH3:2]", "etchant_smiles": "[OH-:3]", "numbered_atoms": "1 is the centre, 2 leaves it, and 3 or an atom like it attacks. Protons on N, O, S and halogens are free to move, so the names are of the starting forms.", "total_charge": -1, "method": {"search": "A learned potential (OrbMol-v2), with a correction for the solvent that we fitted to DFT, searched at random for the complexes, intermediates and saddles, with protons passing directly or by way of the other molecules. It kept only paths on which the named etchant breaks the named bond, though a water may bind the centre too, and which leave the cluster's other bonds whole. So an attack by another of the molecules, on another bond or on a capping group may be faster. Most of that search ran on a quicker network that we taught to copy the potential, which then refined the lowest. All structures are closed shells, so no path by way of radicals, or of the solid's own electrons and holes, was searched.", "structures_and_vibrations": "B3LYP-D4 in PySCF, in a C-PCM continuum of water with SMD's radii (but at least 2 Å for metals), then converged the lowest candidates, followed each saddle downhill to both its ends by relaxations in short steps, and gave the vibrations, by differences of its forces. Its basis is def2-SVP on H to F, and def2-TZVP on heavier atoms without the main groups' f functions, with diffuse functions on N, chalcogens and halogens. Every structure, vibration and energy here is from DFT or beyond. ", "energies": "Final energies are single points by PySCF, in the def2-TZVPD basis with density fitting, in SMD's continuum of water at 25 °C, with SMD18's radii for Br and I and at least 2 Å for each metal. Elements past Kr have def2's scalar-relativistic core potentials, and there is no other relativity, no spin–orbit coupling and no counterpoise correction. The second continuum is C-PCM, with 1.2 times the van der Waals radii (1.32 Å for H, and at least 2.4 Å for metals) and no surface tensions. The values in a vacuum are on the same structures. There most ions with two or more negative charges don't bind their last electrons, which only the basis holds in. CCSD(T) is a composite estimate of its basis limit in a vacuum, with ωB97M-V's solvation energy added: Hartree–Fock in quadruple zeta, MP2's correlation extrapolated from triple and quadruple zeta (both by PySCF), and Psi4's DLPNO-CCSD(T) less its local MP2 in triple zeta, with its normal cut-offs, but for a tight one on pairs and looser ones on triples. The bases are jun-cc-pV(n+d)Z for H, B to F and Al to Cl, cc-pwCVnZ for the d block, and aug-cc-pwCVnZ less its highest diffuse shell for the heavier p block, with core potentials from Cu on. The d block's outer cores and the heavier p block's d shells are correlated, and other cores are frozen. On 14 small reactions of ours, the local approximation was 0.014 eV (0.6% of their mean size) from canonical CCSD(T) on average, and at most 0.04 eV (3%), and bound every complex a little too weakly.", "charges_and_bond_orders": "Charges, Wiberg's bond orders (both in intrinsic atomic orbitals) and frontier levels are ωB97M-V's in SMD. Atoms are numbered by their lines in that point's own structure, and angles are in degrees.", "free_energies": "A free energy adds to each method's energy the zero-point and thermal terms of a rigid rotor and harmonic oscillator, with Grimme's free-rotor entropy for soft modes, at 1 mol/L. Each state is the lowest arrangement that was found for it, with no symmetry number or entropy of conformers, so values are for one bond. Changes of conformer and of hydrogen bonds, the moves of protons away from an intermediate's centre or within the reactants' and products' complexes, and a metal's uptake of water are all taken to be fast.", "barriers_and_rates": "The barrier is the largest rise in free energy along the path, from the separate reactants, their complex, or any intermediate that is reached before that rise's top. B3LYP-D4, with estimated thermal terms, judges which minima off the path are so reached. But where such a minimum seemed deep enough to raise the barrier, and its way in lay within about 30 kJ/mol of that top, ωB97M-V at 25 °C settles it for all methods. Every method's barrier is along the path that is lowest by ωB97M-V, which needn't be its own lowest. Rates are Eyring's, with no tunnelling or recrossing. The continuum is that of pure water at 25 °C at every temperature, which is a rough stand-in for a hot or concentrated bath, and its own entropy is counted in the energy. Bringing molecules together costs a gas's entropy here, so a barrier from the separate reactants probably grows too fast with temperature, by roughly 15 kJ/mol in 100 K, and these rates give no reliable activation energy."}, "known_errors": "These calculations missed their check against measurements, in every method. On 31 measured rates of molecules in water, ωB97M-V's barriers are 13 kJ/mol (17%) off on average, which is over a hundredfold in rate. It orders 49 of 53 clearly different pairs of molecules' rates rightly, but its differences are about as far off as the measured ones are large. Against 19 etch rates of Si, Ge and their compounds, each taken as one site's barrier, it's 27 kJ/mol (30%) off, and orders only 16 of 21 clear pairs rightly, so it doesn't predict selectivities. Its 22 activation energies are 30 kJ/mol (51%) too low on average. No molecule tested an oxidation, fluoride's attack on Si, or any bond of Si or Ge but Si–O, and nothing tested HfO₂, ZrO₂, a low-k film or any III–V compound but AlN. For Si–Si and Si–H bonds, ωB97M-V's barriers are 4 kJ/mol (5%) off on average against five etch rates of silicon, in baths with no oxidant. Water's own path also runs in such a bath, so a barrier above water's doesn't mean that this etchant slows the step. In our own tests, three new searches in place of the one, with an earlier and less thorough way of following them up, moved 102 barriers by 4 kJ/mol (6%) on average, 13 of them by over 10, and by at most 26. Converging and vibrating the structures again in a triple-zeta basis on every atom moved 21 smaller cases' barriers by 1.2 kJ/mol (1.4%) on average, and by at most 4. The forces leave out the grid's response. Adding it, on a finer grid, moved 34 structures' free energies by 0.3 kJ/mol on average (0.4% of a typical barrier), and by at most 3.", "separate_reactants": {"about": "The zero of every level is the cluster alone at 1 mol/L, and the etchant together with its waters at 1 mol/L, each in the continuum.", "cluster": {"centre": "Si2", "centre's_charge": 0.65, "centre's_neighbours": [{"atoms": "Si2–Si4", "group": "SiH₃, which leaves", "length_ang": 2.347, "bond_order": 0.97, "charge": 0.38}, {"atoms": "Si2–O1", "group": "OH", "length_ang": 1.676, "bond_order": 0.74, "charge": -0.9, "hydrogen_bonds_accepted": 0, "angle_from_the_leaving_atom": 105}, {"atoms": "Si2–Si3", "group": "SiH₃", "length_ang": 2.354, "bond_order": 0.95, "charge": 0.35, "angle_from_the_leaving_atom": 111}, {"atoms": "Si2–P5", "group": "PH₂", "length_ang": 2.27, "bond_order": 0.98, "charge": -0.15, "angle_from_the_leaving_atom": 108}], "highest_filled_eV": -9.195, "lowest_empty_eV": 0.845}, "etchant_with_its_waters": {"molecules": "OH⁻ + 3 H₂O", "highest_filled_eV": -9.85}}, "mechanism": "associative: the centre takes a new group, and the bond breaks afterwards", "lowest_path_found": [{"point": "the reactants' complex", "molecules": "Si₃H₈PO⁻ + 4 H₂O", "free_energy_at_25_C_kJ_per_mol": {"ωB97M-V": -17.7, "PBE0-D3(BJ)": -19.7, "r²SCAN-D4": -23.2, "LC-ωPBE-D3(BJ)": -14.1, "CCSD(T)": -22.3, "ωB97M-V in C-PCM": -20.9}, "energy_without_thermal_terms_by_ωB97M-V_kJ_per_mol": -81.2, "centre": "Si2", "centre's_charge": 0.7, "centre's_neighbours": [{"atoms": "Si2–Si5", "group": "SiH₃, which leaves", "length_ang": 2.36, "bond_order": 0.93, "charge": 0.31}, {"atoms": "Si2–O1", "group": "O", "length_ang": 1.616, "bond_order": 0.9, "charge": -1.01, "hydrogen_bonds_accepted": 3, "angle_from_the_leaving_atom": 113}, {"atoms": "Si2–Si3", "group": "SiH₃", "length_ang": 2.36, "bond_order": 0.93, "charge": 0.31, "angle_from_the_leaving_atom": 108}, {"atoms": "Si2–P4", "group": "PH₂", "length_ang": 2.289, "bond_order": 0.92, "charge": -0.2, "angle_from_the_leaving_atom": 104}]}, {"point": "saddle 1", "what": "Between the two ends of its descents, Si2–O9 forms.", "unstable_mode_per_cm": "102i", "that_mode_mostly_changes": ["Si2–O9"], "free_energy_at_25_C_kJ_per_mol": {"ωB97M-V": 40.4, "PBE0-D3(BJ)": 45.8, "r²SCAN-D4": 38.5, "LC-ωPBE-D3(BJ)": 48.0, "CCSD(T)": 46.3, "ωB97M-V in C-PCM": 33.5}, "energy_without_thermal_terms_by_ωB97M-V_kJ_per_mol": -37.8, "centre": "Si2", "centre's_charge": 0.72, "centre's_neighbours": [{"atoms": "Si2–Si5", "group": "SiH₃, which leaves", "length_ang": 2.341, "bond_order": 0.94, "charge": 0.36}, {"atoms": "Si2–O1", "group": "OH", "length_ang": 1.682, "bond_order": 0.72, "charge": -0.89, "hydrogen_bonds_accepted": 1, "angle_from_the_leaving_atom": 114}, {"atoms": "Si2–Si3", "group": "SiH₃", "length_ang": 2.341, "bond_order": 0.94, "charge": 0.35, "angle_from_the_leaving_atom": 114}, {"atoms": "Si2–P4", "group": "PH₂", "length_ang": 2.322, "bond_order": 0.84, "charge": -0.24, "angle_from_the_leaving_atom": 107}, {"atoms": "Si2–O9", "group": "OH", "length_ang": 2.438, "bond_order": 0.16, "charge": -0.91, "hydrogen_bonds_accepted": 2, "angle_from_the_leaving_atom": 79}]}, {"point": "intermediate 1", "what": "an adduct", "molecules": "Si₃H₁₀PO₂⁻ + 3 H₂O", "free_energy_at_25_C_kJ_per_mol": {"ωB97M-V": 0.3, "PBE0-D3(BJ)": 7.6, "r²SCAN-D4": 3.8, "LC-ωPBE-D3(BJ)": 10.8, "CCSD(T)": 1.7, "ωB97M-V in C-PCM": -3.8}, "energy_without_thermal_terms_by_ωB97M-V_kJ_per_mol": -73.3, "centre": "Si2", "centre's_charge": 0.88, "centre's_neighbours": [{"atoms": "Si2–Si5", "group": "SiH₃, which leaves", "length_ang": 2.353, "bond_order": 0.92, "charge": 0.3}, {"atoms": "Si2–O1", "group": "OH", "length_ang": 1.711, "bond_order": 0.67, "charge": -0.88, "hydrogen_bonds_accepted": 1, "angle_from_the_leaving_atom": 123}, {"atoms": "Si2–Si3", "group": "SiH₃", "length_ang": 2.353, "bond_order": 0.92, "charge": 0.3, "angle_from_the_leaving_atom": 116}, {"atoms": "Si2–P4", "group": "PH₂", "length_ang": 2.583, "bond_order": 0.58, "charge": -0.43, "angle_from_the_leaving_atom": 85}, {"atoms": "Si2–O6", "group": "OH", "length_ang": 1.796, "bond_order": 0.49, "charge": -0.87, "hydrogen_bonds_accepted": 2, "angle_from_the_leaving_atom": 93}]}, {"point": "saddle 2", "what": "Between the two ends of its descents, Si2–Si5 breaks.", "unstable_mode_per_cm": "40i", "that_mode_mostly_changes": ["Si2–Si5"], "free_energy_at_25_C_kJ_per_mol": {"ωB97M-V": 18.3, "PBE0-D3(BJ)": 27.9, "r²SCAN-D4": 25.4, "LC-ωPBE-D3(BJ)": 40.5, "CCSD(T)": 26.9, "ωB97M-V in C-PCM": 9.1}, "energy_without_thermal_terms_by_ωB97M-V_kJ_per_mol": -55.6, "centre": "Si2", "centre's_charge": 1.1, "centre's_neighbours": [{"atoms": "Si2–Si5", "group": "SiH₃, which leaves", "length_ang": 3.171, "bond_order": 0.26, "charge": -0.21}, {"atoms": "Si2–O1", "group": "OH", "length_ang": 1.693, "bond_order": 0.67, "charge": -0.9, "hydrogen_bonds_accepted": 1, "angle_from_the_leaving_atom": 178}, {"atoms": "Si2–Si3", "group": "SiH₃", "length_ang": 2.329, "bond_order": 0.93, "charge": 0.32, "angle_from_the_leaving_atom": 75}, {"atoms": "Si2–P4", "group": "PH₂", "length_ang": 2.271, "bond_order": 0.91, "charge": -0.19, "angle_from_the_leaving_atom": 77}, {"atoms": "Si2–O6", "group": "OH", "length_ang": 1.688, "bond_order": 0.68, "charge": -0.88, "hydrogen_bonds_accepted": 1, "angle_from_the_leaving_atom": 81}]}, {"point": "intermediate 2", "what": "an intermediate with the bond broken and a new group on the centre", "molecules": "Si₂H₇PO₂ + SiH₃⁻ + 3 H₂O", "free_energy_at_25_C_kJ_per_mol": {"ωB97M-V": -5.9, "PBE0-D3(BJ)": 2.7, "r²SCAN-D4": -3.4, "LC-ωPBE-D3(BJ)": 16.6, "CCSD(T)": 3.1, "ωB97M-V in C-PCM": -14.0}, "energy_without_thermal_terms_by_ωB97M-V_kJ_per_mol": -74.2, "centre": "Si2", "centre's_charge": 1.19, "centre's_neighbours": [{"atoms": "Si2–Si5", "group": "SiH₃, which leaves", "length_ang": 4.168, "bond_order": 0, "charge": -0.24}, {"atoms": "Si2–O1", "group": "OH", "length_ang": 1.657, "bond_order": 0.74, "charge": -0.91, "hydrogen_bonds_accepted": 1, "angle_from_the_leaving_atom": 46}, {"atoms": "Si2–Si3", "group": "SiH₃", "length_ang": 2.353, "bond_order": 0.91, "charge": 0.28, "angle_from_the_leaving_atom": 66}, {"atoms": "Si2–P4", "group": "PH₂", "length_ang": 2.261, "bond_order": 0.93, "charge": -0.18, "angle_from_the_leaving_atom": 135}, {"atoms": "Si2–O6", "group": "OH", "length_ang": 1.65, "bond_order": 0.77, "charge": -0.94, "hydrogen_bonds_accepted": 0, "angle_from_the_leaving_atom": 118}]}, {"point": "saddle 3", "what": "Between the two ends of its descents, H10 moves from O1 to Si5.", "unstable_mode_per_cm": "1035i", "that_mode_mostly_changes": ["O1–H10", "Si5–H10"], "free_energy_at_25_C_kJ_per_mol": {"ωB97M-V": -0.4, "PBE0-D3(BJ)": 4.5, "r²SCAN-D4": -7.7, "LC-ωPBE-D3(BJ)": 18.3, "CCSD(T)": 7.7, "ωB97M-V in C-PCM": -8.3}, "energy_without_thermal_terms_by_ωB97M-V_kJ_per_mol": -60.1, "centre": "Si2", "centre's_charge": 1.2, "centre's_neighbours": [{"atoms": "Si2–Si5", "group": "SiH₃, which leaves", "length_ang": 4.067, "bond_order": 0, "charge": -0.04}, {"atoms": "Si2–O1", "group": "OH", "length_ang": 1.633, "bond_order": 0.82, "charge": -0.97, "hydrogen_bonds_accepted": 1, "angle_from_the_leaving_atom": 43}, {"atoms": "Si2–Si3", "group": "SiH₃", "length_ang": 2.357, "bond_order": 0.89, "charge": 0.26, "angle_from_the_leaving_atom": 68}, {"atoms": "Si2–P4", "group": "PH₂", "length_ang": 2.268, "bond_order": 0.91, "charge": -0.2, "angle_from_the_leaving_atom": 134}, {"atoms": "Si2–O6", "group": "OH", "length_ang": 1.658, "bond_order": 0.75, "charge": -0.94, "hydrogen_bonds_accepted": 0, "angle_from_the_leaving_atom": 120}], "other_changing_bonds": [{"atoms": "O1–H10", "length_ang": 1.199, "bond_order": 0.42}, {"atoms": "Si5–H10", "length_ang": 1.881, "bond_order": 0.5}]}, {"point": "the products' complex", "molecules": "Si₂H₆PO₂⁻ + SiH₄ + 3 H₂O", "free_energy_at_25_C_kJ_per_mol": {"ωB97M-V": -107.3, "PBE0-D3(BJ)": -85.2, "r²SCAN-D4": -102.2, "LC-ωPBE-D3(BJ)": -90.9, "CCSD(T)": -103.3, "ωB97M-V in C-PCM": -108.3}, "energy_without_thermal_terms_by_ωB97M-V_kJ_per_mol": -166.2, "centre": "Si2", "centre's_charge": 1.21, "centre's_neighbours": [{"atoms": "Si2–Si5", "group": "SiH₄, which leaves", "length_ang": 4.301, "bond_order": 0, "charge": 0.57}, {"atoms": "Si2–O1", "group": "OH", "length_ang": 1.668, "bond_order": 0.72, "charge": -0.94, "hydrogen_bonds_accepted": 0}, {"atoms": "Si2–Si3", "group": "SiH₃", "length_ang": 2.357, "bond_order": 0.89, "charge": 0.28}, {"atoms": "Si2–P4", "group": "PH₂", "length_ang": 2.292, "bond_order": 0.83, "charge": -0.25}, {"atoms": "Si2–O6", "group": "O", "length_ang": 1.598, "bond_order": 0.96, "charge": -1.07, "hydrogen_bonds_accepted": 2}]}], "barrier": {"at_25_C_kJ_per_mol": {"ωB97M-V": 58.1, "PBE0-D3(BJ)": 65.5, "r²SCAN-D4": 61.7, "LC-ωPBE-D3(BJ)": 62.1, "CCSD(T)": 68.6, "ωB97M-V in C-PCM": 54.4}, "range_over_the_methods_kJ_per_mol": 14.2, "that_range_as_percent_of_ωB97M-V's_barrier": 24, "by_ωB97M-V_it_runs": "from the reactants' complex to saddle 1", "its_parts_by_ωB97M-V_kJ_per_mol": {"energy_in_a_vacuum": 25.5, "the_continuum": 17.9, "zero_point_energy": 2.7, "thermal_enthalpy": -6.5, "minus_T_times_entropy": 18.4}, "the_same_rise_by_the_structures'_B3LYP-D4_kJ_per_mol": 70.6}, "rates": [{"celsius": 25, "barrier_by_ωB97M-V_kJ_per_mol": 58.1, "log10_of_the_rate_per_second_with_1_mol_per_L_of_etchant": {"ωB97M-V": 2.6, "PBE0-D3(BJ)": 1.3, "r²SCAN-D4": 2.0, "LC-ωPBE-D3(BJ)": 1.9, "CCSD(T)": 0.8, "ωB97M-V in C-PCM": 3.3}, "log10_of_the_dilute_rate_constant_from_the_separate_reactants_by_ωB97M-V_L_per_mol_s": 5.7}, {"celsius": 80, "barrier_by_ωB97M-V_kJ_per_mol": 60.7, "log10_of_the_rate_per_second_with_1_mol_per_L_of_etchant": {"ωB97M-V": 3.9, "PBE0-D3(BJ)": 2.8, "r²SCAN-D4": 3.4, "LC-ωPBE-D3(BJ)": 3.3, "CCSD(T)": 2.3, "ωB97M-V in C-PCM": 4.4}}], "net_reaction": {"about": "That bond's reaction with the neutral reagent, between separate molecules in the continuum with no explicit water, each at 1 mol/L but for water, which is pure. Against eight measured equilibria, ωB97M-V's net reactions are 28 kJ/mol (109%) too favourable for the four in which HF replaces a borate's OH, and 6 (47%) off on average for the rest.", "smiles": "O + O[Si]([SiH3])([SiH3])P >> O[Si](O)([SiH3])P + [SiH4]", "free_energy_at_25_C_kJ_per_mol": {"ωB97M-V": -107.1, "PBE0-D3(BJ)": -84.5, "r²SCAN-D4": -99.3, "LC-ωPBE-D3(BJ)": -92.3, "CCSD(T)": -100.8, "ωB97M-V in C-PCM": -111.3}, "energy_without_thermal_terms_by_ωB97M-V_kJ_per_mol": -91.9}, "starts_in_the_search": 9591, "series": ["Si(SiH₃)(OH)R–SiH₃, in which what changes is the group R on the centre", "Si(SiH₃)(PH₂)(OH)–SiH₃ with each etchant"], "structures_ang": {"the separate cluster": ["O -1.918 -0.019 -0.529", "Si -0.349 0.055 0.056", "Si 0.765 -1.997 -0.238", "Si 0.691 1.771 -1.161", "P -0.199 0.569 2.262", "H -2.526 -0.655 -0.119", "H 0.119 -3.067 0.571", "H 0.737 -2.408 -1.667", "H 2.183 -1.870 0.192", "H 0.612 1.499 -2.621", "H 0.041 3.081 -0.886", "H 2.121 1.854 -0.766", "H -1.158 1.617 2.219", "H -1.119 -0.430 2.685"], "the reactants' complex": ["O -0.387 -0.260 -0.254", "Si 1.138 0.053 0.181", "Si 1.416 0.112 2.524", "P 1.971 2.068 -0.516", "Si 2.672 -1.521 -0.677", "O -3.759 1.469 0.142", "O -2.241 -0.383 1.616", "O -1.707 1.450 -1.780", "O -0.878 -2.428 -1.709", "H -2.574 -1.293 1.631", "H 0.638 1.220 3.147", "H 0.966 -1.159 3.159", "H 2.848 0.310 2.890", "H 1.566 1.928 -1.872", "H 0.834 2.831 -0.131", "H 2.369 -2.900 -0.202", "H 4.065 -1.201 -0.253", "H 2.654 -1.551 -2.168", "H -0.593 -2.207 -2.607", "H -1.521 -0.380 0.914", "H -3.104 1.559 -0.587", "H -1.188 2.268 -1.787", "H -1.167 0.814 -1.220", "H -0.686 -1.605 -1.173", "H -3.334 0.808 0.733"], "saddle 1": ["O 1.432 0.516 0.563", "Si 0.435 -0.834 0.678", "Si -0.339 -1.870 -1.274", "P 2.098 -2.314 1.340", "Si -1.138 -0.733 2.409", "O -0.136 2.792 0.882", "O 2.182 1.291 -2.062", "O -0.525 1.805 -2.540", "O -1.167 0.752 -0.250", "H 0.983 1.387 0.674", "H 0.035 -1.121 -2.502", "H 0.227 -3.246 -1.436", "H -1.818 -2.029 -1.255", "H 2.166 -1.942 2.712", "H 1.218 -3.410 1.560", "H -1.151 0.626 3.020", "H -0.859 -1.700 3.511", "H -2.514 -1.024 1.921", "H -0.706 2.070 0.437", "H 1.256 1.498 -2.327", "H 2.072 0.956 -1.148", "H -0.828 1.355 -1.676", "H -0.848 1.231 -3.250", "H 0.020 3.455 0.193", "H -2.094 0.487 -0.179"], "intermediate 1": ["O -0.823 -1.819 -0.004", "Si -0.578 -0.174 0.396", "Si -2.417 1.285 0.561", "P -1.079 -0.713 2.872", "Si 1.465 0.657 1.215", "O -0.154 0.179 -1.313", "O 1.602 -2.998 -0.853", "O 2.213 -0.679 -2.345", "O 0.295 2.830 -1.839", "H -1.145 -2.336 0.750", "H -2.075 2.419 1.469", "H -2.856 1.893 -0.731", "H -3.619 0.621 1.145", "H -2.197 -1.570 2.655", "H -0.159 -1.789 3.041", "H 2.413 1.190 0.193", "H 2.207 -0.393 1.971", "H 1.203 1.766 2.176", "H -0.797 -0.145 -1.964", "H 1.949 -2.256 -1.394", "H 0.734 -2.660 -0.545", "H 2.914 -0.126 -1.970", "H 1.370 -0.306 -1.978", "H 0.112 1.874 -1.663", "H -0.579 3.248 -1.846"], "saddle 2": ["O 0.361 1.462 -0.296", "Si 0.253 -0.216 -0.491", "Si -1.437 -0.440 -2.077", "P 2.351 -0.891 -1.042", "Si -0.081 -3.346 -0.868", "O -0.135 -0.621 1.101", "O 1.837 2.341 1.856", "O -1.844 2.648 0.867", "O -0.493 1.363 3.002", "H 0.995 1.785 0.391", "H -2.659 -1.040 -1.476", "H -0.993 -1.297 -3.207", "H -1.864 0.868 -2.675", "H 2.024 -1.348 -2.343", "H 2.853 0.370 -1.484", "H 0.435 -4.299 0.206", "H -1.413 -4.035 -1.137", "H 0.697 -3.906 -2.049", "H -0.244 -1.577 1.225", "H 2.588 1.772 2.087", "H 1.091 2.023 2.421", "H -1.087 2.280 0.349", "H -1.782 3.608 0.758", "H -1.064 1.933 2.443", "H -0.388 0.561 2.440"], "intermediate 2": ["O 1.209 -0.971 -0.499", "Si -0.248 -1.681 -0.153", "Si -1.020 -0.982 1.956", "P 0.076 -3.912 -0.328", "Si 1.905 1.491 1.481", "O -1.374 -1.350 -1.313", "O -2.508 1.073 -1.163", "O -0.229 2.537 -1.374", "O 1.216 0.634 -2.755", "H 1.499 -0.221 0.150", "H -1.311 0.475 2.019", "H -0.047 -1.321 3.028", "H -2.290 -1.705 2.255", "H -1.144 -4.271 0.309", "H 0.860 -4.006 0.854", "H 1.626 1.491 2.978", "H 1.036 2.706 1.139", "H 3.238 2.231 1.519", "H -1.829 -0.463 -1.269", "H -2.899 1.215 -0.288", "H -1.710 1.665 -1.191", "H 0.326 1.909 -1.900", "H 0.207 2.572 -0.502", "H 2.130 0.891 -2.946", "H 1.281 -0.006 -2.007"], "saddle 3": ["O 1.218 -0.923 -0.252", "Si -0.225 -1.659 -0.052", "Si -1.246 -0.933 1.945", "P 0.105 -3.903 -0.084", "Si 1.770 1.484 1.587", "O -1.268 -1.415 -1.318", "O -2.385 1.041 -1.357", "O -0.104 2.520 -1.502", "O 1.515 0.546 -2.498", "H 1.453 -0.013 0.493", "H -2.549 -1.636 2.125", "H -1.527 0.530 1.970", "H -0.404 -1.254 3.130", "H -1.161 -4.247 0.465", "H 0.787 -3.941 1.163", "H 1.438 1.428 3.061", "H 0.979 2.720 1.187", "H 3.164 2.074 1.635", "H -1.710 -0.526 -1.373", "H -2.908 1.231 -2.150", "H -1.590 1.633 -1.421", "H 0.525 1.859 -1.889", "H 0.212 2.650 -0.591", "H 2.451 0.788 -2.569", "H 1.461 -0.053 -1.706"], "the products' complex": ["O 0.071 1.771 0.260", "Si -0.060 0.467 1.292", "Si -2.355 0.366 1.819", "P 1.154 1.049 3.147", "Si -0.695 -0.368 -2.879", "O 0.511 -0.910 0.716", "O -1.149 -2.910 0.286", "O 2.669 -0.847 -0.741", "O 2.505 1.852 -1.015", "H 0.938 1.873 -0.207", "H -3.214 0.011 0.652", "H -2.858 1.667 2.349", "H -2.608 -0.656 2.874", "H 0.628 0.036 3.995", "H 0.274 2.063 3.617", "H -1.748 -0.344 -1.838", "H -1.329 -0.548 -4.211", "H 0.235 -1.495 -2.632", "H 0.056 0.910 -2.871", "H -0.525 -2.134 0.431", "H -1.809 -2.581 -0.341", "H 1.823 -0.910 -0.181", "H 2.463 -1.316 -1.563", "H 2.385 2.086 -1.948", "H 2.639 0.867 -1.011"]}, "run_times": ["search by a learned potential (OrbMol-v2) plus a model of solvation (25 atoms): 876 s on 32 vCPUs (AMD EPYC).", "convergence of saddles, with the descents to their ends, by B3LYP-D4 in C-PCM water, in PySCF, 4 runs (25 atoms): 550 to 1,154 s each on 8 vCPUs (AMD EPYC, Intel Xeon).", "relaxation of the lowest candidates by B3LYP-D4 in C-PCM water, in PySCF, 4 runs (25 atoms): 324 to 491 s each on 8 vCPUs (AMD EPYC, Intel Xeon).", "vibrations by B3LYP-D4 in C-PCM water, in PySCF, 8 runs (14 to 25 atoms): 127 to 793 s each on 16 vCPUs (AMD EPYC, Intel Xeon).", "def2-TZVPD single points in PySCF, in four functionals in SMD water, and in ωB97M-V also in C-PCM and a vacuum, 14 runs (3 to 25 atoms): 18 to 745 s each on 4 vCPUs (AMD EPYC, Intel Xeon).", "search by a learned potential (OrbMol-v2) plus a model of solvation, 3 runs (11 to 14 atoms): 19 to 298 s each on 16 vCPUs (AMD EPYC).", "relaxation of the lowest candidates by B3LYP-D4 in C-PCM water, in PySCF, 5 runs (3 to 14 atoms): 15 to 156 s each on 4 vCPUs (AMD EPYC).", "vibrations by B3LYP-D4 in C-PCM water, in PySCF, 4 runs (3 to 12 atoms): 7 to 288 s each on 4 vCPUs (AMD EPYC).", "search by a learned potential (OrbMol-v2) plus a model of solvation, 2 runs (3 to 5 atoms): 10 to 16 s each on 4 vCPUs (AMD EPYC)."]}